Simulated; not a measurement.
{"formula": "La3Rh2AgIn3", "space_group": "P-62m", "property": "optical response and colour of a metal", "method": {"name": "r²SCAN", "program": "dft", "known_error": "In our tests on 21 metals, its reflectance near 633 nm missed the measured one by 4 percentage points in the median, but by 19 to 28 in copper, TiN and AuAl₂, and in an earlier test by 38 in VN."}, "notes": ["The spectrum is that of independent particles, without local fields or spin–orbit coupling. The free electrons' damping isn't calculated, but taken as 0.1 eV. The transitions between bands are smeared by 0.1 eV, and their lifetimes, which would smooth peaks and dips, are left out.", "A reflectance is a flat surface's at normal incidence, and the colour is that of its mirror reflection in daylight. They and ε are means over polarisations. The film is free-standing and has that mean ε, and the sunlight is AM1.5G. The sphere is far smaller than the wavelength, and a value for a range is a mean over photon energy.", "r²SCAN misplaces the f levels of La, so the transitions from or to them are unreliable.", "The lowest plasmon is taken as the first energy at which ε₁ rises through zero with an ε₂ under 2, or under 5 if that zero is sharp. The strongest peak of energy loss can lie far higher. Over 8 eV ε₁ often grazes zero, so the plasmon can be many eV wide, and another zero could have counted. Its energy hasn't been tested against measurement."], "values": {"unscreened_plasma_energy_of_free_electrons_eV": 3.5, "least_unscreened_plasma_energy_over_polarisations_eV": 2.48, "polarisation_of_plasmon_and_onset": "along c", "lowest_plasmon_eV": 11.88, "interband_onset_eV": null, "reflectance_percent": {"450 nm": 52, "550 nm": 54, "633 nm": 54, "650 nm": 55}, "permittivity_at_633_nm": {"ε1": -0.67, "ε2": 19}, "interband_ε2": {"0.5 eV": 60, "0.75 eV": 37, "1 eV": 27, "1.25 eV": 25, "1.5 eV": 28, "2 eV": 20, "3 eV": 14, "5 eV": 6.2}, "plasmonic_quality_−ε1/ε2_at_633_nm": 0.03, "colour_CIELAB": {"L*": 78, "a*": 1, "b*": 2, "C*": 2}, "sunlight_absorbed_by_an_opaque_piece_percent": 42, "daylight_through_a_10_nm_film_percent": 24, "width_of_hyperbolic_range_eV": 0.0, "absorption_of_a_small_sphere_in_water_um2_per_um3": {"400 to 700 nm": 16, "700 to 1350 nm": 5.5}, "mean_interband_ε2_from_800_to_2500_nm": 32}, "structure": {"cell": {"a": 7.696, "c": 4.211}, "sites": [["La", "3f", 0.4211, 0, 0], ["Rh", "2d", "1/3", "2/3", 0.5], ["Ag", "1a", 0, 0, 0], ["In", "3g", 0.7471, 0, 0.5]], "relaxed_in": "r²SCAN", "starting_structure": "a calculated one from the Open Quantum Materials Database"}, "ground_state": {"method": "r²SCAN", "program": "dft", "energy_above_hull_meV_per_atom": 18, "magnetic_order": "none"}, "notes_on_the_results": {"notes": ["The free electrons' plasma energy is 3.50 eV (2.5 across c and 5.0 along c). The plasmon is given for light polarised along c, where the crystal conducts best. That polarisation's ε₁ first rises through zero at 1.14 eV, but with an ε₂ of 14 that is too damped to count as a plasmon. The lowest zero that is sharp, or has little loss, is the plasmon at 11.88 eV.", "For light polarised along c, the ε₂ of the transitions between bands is already over 1 at 0.3 eV, the lowest energy that is looked at, so no onset is given. A clear window, in which it stays under 1 just above the plasmon, is looked for only where the plasmon lies under 5 eV.", "At 633 nm, by axis, ε is −2.5 + 19i across c and 2.9 + 20i along c. Depending on the polarisation, it reflects 56% across c and 51% along c, a contrast of 4 points by the unrounded values.", "The absorption of a small sphere of it in water has no strong, clear peak between 0.5 and 5 eV, but rises to 85 μm² per μm³ by 5 eV. The sphere's plasmon needs ε₁ near −3.5 and a small ε₂.", "From 1.72 eV to 2.09 eV, ε₁ is negative for one polarisation and positive for another, and that is the widest of several such stretches. But to count as hyperbolic it has to be larger in size than ε₂ in both, and no such range is 0.05 eV wide. Within that stretch it comes nearest at 1.94 eV, where ε is −2.8 + 19i across c and 2.7 + 20i along c."]}, "run_times": {"this_property": ["r²SCAN single point with independent-particle optics (9 atoms, 360 k-points, 172 bands, k·p interpolation between the k-points): 2.3 min on 4 vCPUs (AMD EPYC)."]}}